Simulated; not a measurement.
{"formula": "NaPO3", "space_group": "P2_1/c", "property": "band gap", "method": {"name": "HSE06, without phonons or spin–orbit coupling, but for the values that name the coupling", "program": "dft"}, "notes": ["Coordinates of k are in the reciprocal axes of the conventional cell.", "The remaining notes are on the crystal's structure and ground state.", "A real form can lie above another if it is made at high pressure or temperature. DFT can also misrank two forms, as r²SCAN puts rutile above anatase, and hcp Co above bcc."], "caution": "The crystal's structure or ground state is in some doubt; see the notes after the results.", "structure": {"cell": {"a": 6.947, "b": 6.165, "c": 13.726, "beta": 118.45}, "sites": [["Na", "4e", -0.0011, 0.1296, 0.1294], ["Na", "4e", 0.255, 0.1202, 0.493], ["P", "4e", 0.2227, 0.6364, 0.2152], ["P", "4e", 0.4275, 0.6259, 0.6093], ["O", "4e", 0.0731, 0.7071, 0.7279], ["O", "4e", 0.1259, 0.0171, 0.6198], ["O", "4e", 0.238, 0.0258, 0.0554], ["O", "4e", 0.3477, 0.5073, 0.3302], ["O", "4e", 0.4268, 0.7369, 0.7159], ["O", "4e", 0.4528, 0.7057, 0.039]], "relaxed_in": "r²SCAN", "starting_structure": "a measured one from the Crystallography Open Database"}, "values": {"band_gap_eV": 7.06, "gap_type": "direct", "valence_top_at": "Γ", "conduction_bottom_at": "Γ", "least_direct_gap_eV": 7.06, "band_gap_with_spin_orbit_eV": 7.06}, "ground_state": {"method": "r²SCAN", "program": "dft", "energy_above_hull_meV_per_atom": 10, "band_gap_eV": 5.91, "magnetic_order": "none"}, "notes_on_the_results": {"notes": ["The valence bands are as high at a point near k = (0.17, 0, −0.42), to within 0.01 eV.", "Spin–orbit coupling doesn't change the gap in r²SCAN on this structure, and so is taken not to change HSE06's.", "The remaining notes are on the crystal's structure and ground state.", "The crystal lies 10 meV per atom above another structure of this formula, one from the Materials Project in space group P-1."], "on_the_method": {"known_error": "In our tests on 19 crystals other than halides to which it gave over 6 eV, HSE06 missed the measured gap, mostly an edge of absorption, by 0.65 eV on average, and was usually too narrow."}}, "run_times": {"this_property": ["HSE06 single point with band energies (40 atoms, 12 k-points, bands at 7 k-points): 19 s on 16 vCPUs (AMD EPYC).", "r²SCAN+SOC single point with band energies (40 atoms, 18 k-points, with a search for the band edges over many further k-points): 34 s on 16 vCPUs (Intel Xeon).", "Together these used 14 vCPU-minutes.", "Of these, the runs added for a study of the band edges with spin–orbit coupling (methods run: r²SCAN+SOC) used 9.1 vCPU-minutes.", "A calculation may also rest on runs that weren't added for it."]}}